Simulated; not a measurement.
{"formula": "CsSeO3F", "space_group": "P2_1/c", "property": "relaxed structure and formation energy", "method": {"name": "r²SCAN", "program": "dft", "known_error": "On oxides and halides in our tests, it missed measured formation enthalpies by 0.07 eV per atom and volumes by 1% on average. Its competing phases and elements may have used any of our builds. Put on one zero, their energies agreed within 0.13 meV per atom in nine of ten, but about one magnetic run in fifty ended in another state."}, "notes": ["A learned potential took the relaxation's first steps, and DFT finished it. No distortion of lower symmetry was looked for, except any that an order of spins or orbitals brings, so the crystal may be unstable against one.", "The hull is built from a list of measured and predicted phases of these elements, in the same method. Most of those were relaxed by a learned potential and then loosely by DFT, which in a few left the potential's cell as it was.", "A label such as O1 counts that element's sites, in the structure's order.", "The formation energy is relative to bcc Cs, trigonal Se, O₂ molecules and F₂ molecules.", "Our list of phases has no other structure of this formula, so none was compared.", "The gap in r²SCAN is typically 20 to 30% too narrow, by our tests."], "structure": {"cell": {"a": 8.311, "b": 8.055, "c": 8.336, "beta": 120.49}, "sites": [["Cs", "4e", 0.2393, 0.0999, 0.4912], ["Se", "4e", 0.2347, 0.5798, 0.5035], ["O", "4e", 0.0784, 0.7047, 0.4936], ["O", "4e", 0.173, 0.0277, 0.818], ["O", "4e", 0.3583, 0.0198, 0.1962], ["F", "4e", 0.4006, 0.7199, 0.506]], "relaxed_in": "r²SCAN", "before_relaxation": {"source": "a guess, made by putting other elements into another crystal's structure, and relaxing or resizing it with learned potentials", "space_group": "P2_1/c", "cell": {"a": 8.313, "b": 8.099, "c": 8.414, "beta": 120.13}, "sites": [["Cs", "4e", 0.2374, 0.0995, 0.4847], ["Se", "4e", 0.2396, 0.5841, 0.5073], ["O", "4e", 0.0786, 0.7064, 0.4911], ["O", "4e", 0.1841, 0.025, 0.8262], ["O", "4e", 0.3595, 0.0129, 0.1996], ["F", "4e", 0.4066, 0.7251, 0.5139]]}}, "values": {"formation_energy_eV_per_atom": -1.443, "energy_above_hull_meV_per_atom": 0, "cohesive_energy_eV_per_atom": 3.55, "band_gap_eV": 4.5, "gap_is_direct": true, "least_direct_gap_eV": 4.5, "density_g_per_cm3": 3.85, "volume_Å3_per_atom": 20.04, "magnetic_order": "none", "dimensions_of_bonding": 3, "is_polar": false, "nearest_neighbours_Å": {"Se–O": 1.61, "Se–F": 1.77, "Cs–O": 3.1}, "neighbours": {"Cs": "9 O at 3.10 to 3.63 Å and 2 F at 3.32 Å [1 more F at 3.84 Å]", "Se": "3 O at 1.61 Å and 1 F at 1.77 Å", "O1": "1 Se at 1.61 Å and 3 Cs (1 at 3.13, 1 at 3.46 and 1 at 3.63 Å)", "O2": "1 Se at 1.61 Å and 3 Cs (1 at 3.10, 1 at 3.24 and 1 at 3.25 Å)", "O3": "1 Se at 1.61 Å and 3 Cs (1 at 3.15, 1 at 3.17 and 1 at 3.40 Å)", "F": "1 Se at 1.77 Å and 2 Cs at 3.32 Å"}, "shortest_distances_of_other_pairs_Å": {"Cs–Se": 3.87}, "lowest_mixture_of_other_formulas": [{"formula": "Cs2Se2O7", "space_group": "C2/c", "share_of_atoms": 0.733, "formation_energy_eV_per_atom": -1.216, "structure_is_by_analogy": true}, {"formula": "CsSeF5", "space_group": "Pnma", "share_of_atoms": 0.233, "formation_energy_eV_per_atom": -2.262, "structure_is_by_analogy": true}, {"formula": "O2", "space_group": "C2/m", "share_of_atoms": 0.033, "formation_energy_eV_per_atom": -0.028, "structure_is_from": "the Materials Project"}], "energy_above_that_mixture_meV_per_atom": -23}, "notes_on_the_results": {"notes": ["The relaxed crystal is itself among the listed phases, one built by analogy with a form of CsSO₃F.", "No moments survive from a start with parallel spins.", "The band gap is direct, at Γ."]}, "run_times": {"relaxation_and_ground_state": ["The learned potential PET-MAD, first guess at the structure, which DFT may not use (24 atoms): 11 s on 4 vCPUs (AMD EPYC).", "r²SCAN single point, 2 runs (24 atoms): 16 s (3×3×3 k-mesh, spin-polarised) and 21 s (90 k-points) on 16 vCPUs (Intel Xeon).", "r²SCAN relaxation (24 atoms, 3×3×3 k-mesh, 6 steps): 11 s on 16 vCPUs (Intel Xeon).", "r²SCAN single point with band energies (24 atoms, 3×3×3 k-mesh, bands at 95 k-points): 25 s on 16 vCPUs (Intel Xeon).", "r²SCAN single point with band energies (24 atoms, 3×3×3 k-mesh, bands at 8 k-points): 19 s on 4 vCPUs (Intel Xeon).", "Together these used 21 vCPU-minutes."]}}